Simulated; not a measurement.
{"formula": "CeYbSi2O7", "space_group": "C2", "property": "orbital make-up of the electronic states", "method": {"name": "r²SCAN+U (U = 1 eV on Ce), with Löwdin's projections of the states", "program": "dft", "known_error": "We haven't tested it with a U on an f shell, and without a U another choice of orbitals often changes a share by 10 to 60% of itself, and typically moves a centre by 0.1 eV, or by 0.3 for an early metal's d and 0.7 for a metal's p."}, "notes": ["The DFT code projects the states on free atoms' orbitals, made orthogonal by Löwdin's method, and our own script averages over energy, so counts and shares are approximate.", "A shell's centre is the mean energy of the middle 80% of its filled states, over all its element's atoms, and its marks are the means around their 10% and 90% points. Its count includes its share of the bonds, so a formally empty shell has one too.", "What a shell has below the lowest energy that is counted, as in the 2s bands of N, O and F, is left out, so its count can be short.", "Energies are from the Fermi level, and states are counted down to −12 eV. A shell may have gaps between its marks, so its centre is a mean and needn't be a level. Weight in a distant band can pull a mark far out, and the centre too.", "The U lowers the filled states of the shell that it acts on and raises the empty ones, so these figures depend on its size.", "Densities of states are of both spins, and are converged to about 5%, except beside narrow peaks and in dips. Those at the Fermi level are averaged over about 0.1 eV, so beside a steep edge they take in its tail.", "Most metals' empty p shells aren't projected on, so their neighbours' counts and shares take in part of that weight.", "The d shells of Ce and Yb are wide enough to take in part of the neighbours' states, so their weight in the filled states and at the Fermi level can be too high.", "These states are calculated without spin–orbit coupling, which would split Ce 4f and Yb 4f.", "The remaining notes are on the crystal's structure and ground state.", "r²SCAN binds trivalent Yb too weakly, by about 0.6 eV for each Yb atom beyond its usual error, and divalent YbCl₂ by 0.4, in our tests against measurement. It also puts Yb's filled 4f levels too high, which narrows the gap of a compound of divalent Yb or closes it.", "r²SCAN+U can choose the wrong magnetic order, or give one to a crystal that really has none."], "caution": "The crystal's structure or ground state is in some doubt; see the notes after the results.", "values": {"filled_shells": {"Ce 5d": {"electrons_per_atom": 1.2, "centre_eV": -5.05, "lower_mark_eV": -7.0, "upper_mark_eV": -3.1}, "Ce 4f": {"electrons_per_atom": 1.1, "centre_eV": -0.7, "lower_mark_eV": -4.2, "upper_mark_eV": 0.0}, "Yb 5d": {"electrons_per_atom": 1.0, "centre_eV": -4.88, "lower_mark_eV": -6.8, "upper_mark_eV": -3.1}, "Yb 4f": {"electrons_per_atom": 13.1, "centre_eV": -1.69, "lower_mark_eV": -2.6, "upper_mark_eV": -0.9}, "Si 3p": {"electrons_per_atom": 0.9, "centre_eV": -6.15, "lower_mark_eV": -8.2, "upper_mark_eV": -4.4}, "O 2p": {"electrons_per_atom": 5.0, "centre_eV": -4.49, "lower_mark_eV": -7.2, "upper_mark_eV": -2.8}}, "states_at_the_fermi_level_per_eV_per_atom": 0.9, "mean_states_per_eV_per_atom_in_ranges_from_the_fermi_level": {"−1.5 to 0 eV": 0.24, "−0.3 to 0 eV": 0.29, "0 to 0.3 eV": 0.32, "0 to 1.5 eV": 0.064}, "shares_at_the_fermi_level_percent": {"Ce 4f": 50, "Yb 4f": 48, "O 2p": 2}, "states_at_the_fermi_level_per_eV_per_atom_of_its_element": {"Ce 5d": 0.006, "Ce 4f": 4.95, "Yb 5d": 0.006, "Yb 4f": 4.69, "Si 3p": 0.004, "O 2p": 0.025}}, "structure": {"cell": {"a": 6.998, "b": 9.099, "c": 4.729, "beta": 101.33}, "sites": [["Ce", "2a", 0, 0, 0], ["Yb", "2a", 0, 0.3909, 0], ["Si", "4c", 0.2148, 0.7026, 0.4156], ["O", "2b", 0, 0.7292, 0.5], ["O", "4c", 0.1262, 0.1987, 0.2845], ["O", "4c", 0.2487, 0.8455, 0.2225], ["O", "4c", 0.22, 0.552, 0.2313]], "relaxed_in": "r²SCAN+U (U = 1 eV on Ce)", "starting_structure": "a calculated one from the Alexandria database"}, "ground_state": {"method": "r²SCAN+U", "program": "dft", "energy_above_hull_meV_per_atom": 2, "magnetic_order": "antiferromagnetic"}, "notes_on_the_results": {"notes": ["Within 1.5 eV of the Fermi level the density of states, per eV and atom and averaged over about 0.1 eV, is highest (1.14) at −0.95 eV. It stays above half of that from −1.08 to −0.88 eV. Within 1.5 eV of the Fermi level it is lowest (0.000) at +0.90 eV.", "The remaining notes are on the crystal's structure and ground state.", "The crystal's relaxation moved far from the starting structure.", "The electrons with a U may settle in several states, and this is the lowest that a search found in this cell.", "The ground state's Fermi level lies less than 0.1 eV above a gap of about 0.9 eV, with 2 electrons between them for every 22 atoms, and less than 0.1 eV below a gap of about 1.7 eV, with 2 holes between them for every 22 atoms.", "The crystal comes out as a metal with its U, which suits insulators: a U favours moments, and an order of charges or orbitals that would open a gap can be missed."]}, "run_times": {"this_property": ["r²SCAN+U single point with density of states, with its SCF unconverged (22 atoms, 224 k-points, 1,008-point k-mesh for the density of states, spin-polarised): 20 min on 16 vCPUs (Intel Xeon).", "r²SCAN+U single point with density of states (22 atoms, 224 k-points, 1,008-point k-mesh for the density of states, spin-polarised): 13 min on 32 vCPUs (AMD EPYC).", "Together these used 12 vCPU-hours."]}}